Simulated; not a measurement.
{"formula": "Sr2MgCu6Zn", "space_group": "C2/m", "property": "Bader charges", "method": {"name": "r²SCAN, with Bader's analysis of the density", "program": "our DFT code", "known_error": "In our tests on over 100 crystals, our DFT code's and VASP's mean charges of an element differed by 0.01 e in the median, and by about 0.3 e at most, in perchlorates, where our DFT code's match a calculation with all the electrons."}, "notes": ["Sites are numbered by element in the order of the structure's list, and are given only where an element's atoms differ by 0.05 e or more.", "A Bader charge is not an oxidation state: in a salt it's usually smaller, and in an alloy it also counts how the atoms share the space.", "Our own script averages the atoms' charges, and gives any maximum of the density on a bond between two like atoms of a non-metal or metalloid to those atoms.", "Electrons between the atoms, as in an electride, count as an atom's unless the density has a maximum there."], "structure": {"cell": {"a": 12.535, "b": 4.962, "c": 8.663, "beta": 132.7}, "sites": [["Sr", "4i", 0.2405, 0, 0.7988], ["Mg", "2a", 0, 0, 0], ["Cu", "4i", 0.2491, 0, 0.4274], ["Cu", "8j", 0.0337, 0.2516, 0.2915], ["Zn", "2d", 0, 0.5, 0.5]], "relaxed_in": "r²SCAN", "starting_structure": "a calculated one from the Alexandria database"}, "values": {"mean_charges_e": {"Sr": 1.37, "Mg": 1.32, "Cu": -0.65, "Zn": -0.19}, "charges_of_unlike_sites_e": {"Cu1": -0.49, "Cu2": -0.72}, "mean_basin_volumes_Å3": {"Sr": 21.0, "Mg": 9.4, "Cu": 21.1, "Zn": 20.0}}, "ground_state": {"method": "r²SCAN", "program": "our DFT code", "energy_above_hull_meV_per_atom": 85, "magnetic_order": "none"}, "run_times": {"this_property": ["Our DFT code, r²SCAN single point with Bader charges (10 atoms, 480 k-points): 23 s on 16 vCPUs (Intel Xeon)."]}}